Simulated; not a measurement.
{"material": "AlN with Gd on 4.17% of the cation sites, stress-free", "series": ["AlN with 2 X on cation sites, in a cell of 48 formula units, stress-free: the element X changes", "Wurtzites with 2 Gd on cation sites, in a cell of 48 formula units, stress-free: the host changes", "AlN with n Gd on cation sites, in a cell of 48 formula units, stress-free: the number n changes"], "method": "Plane-wave PAW DFT in our DFT code, with static nuclei, in a neutral periodic cell of 48 formula units, Al46Gd2N48. Structures were searched with the learned potential PET-MAD, which also proposed the steps, and relaxed on r²SCAN+rVV10's forces at the k-point (¼, ¼, ¼). Values in r²SCAN, PBEsol and LDA are each relaxed again in that functional, on its own lattice, and HSE06's are single points on the r²SCAN+rVV10 structures. Energies, gaps and charges are taken on four k-points that include Γ, after a search for lower electronic states, which also tries spin in the main method, and in the others if the gap is narrow. A gap is between the last filled and the first empty level there, a defect's included. The smooth cutoff is centred at 570 eV, or 510 eV in HSE06. The cell's size and c/a are free, and it keeps its hexagonal or cubic shape. The cations are in one fixed quasi-random arrangement. The 4f shell of Gd is held in the core. Coordinations are Hoppe's effective ones, with their weighted bond lengths. The layered structure is the wurtzite's own cell, relaxed with each column's mean buckling held at zero, so it needn't be a minimum. Rock salt and zinc blende have a quasi-random arrangement of their own. Two cells' levels are lined up by the mean electrostatic potential at their N atoms. There is no vibrational, surface or interface energy.", "known_errors": ["The checks against measurements give mean differences, for r²SCAN+rVV10 unless another method is named. Our marks were set beforehand. A value's is in brackets, and changes between compositions or stresses have to be within 50% of their size, with 80% going the right way.", "The lattice constant a, against AlScN and GaScN films: 0.8% off on 13 values (mark 1%); the changes are 31% off; 9 of 9 go the right way. This met our marks.", "The ratio c/a, against AlScN, AlBN, GaScN and ZnMgO films: 0.9% off on 20 values (mark 1.5%); the changes are 33% off; 12 of 12 go the right way. This met our marks.", "The HSE06 gap, against AlScN, AlBN, AlYN and ZnMgO films: 12% off on 13 values (mark 10%); the changes are 39% off; 7 of 8 go the right way. This missed our marks.", "The dopant's share past which rock salt is lower than wurtzite, against where it first appears in films: 33% off on 4 values (mark 25%). This missed our marks. It's 49% against 35 to 40% in AlScN, 37% against 58% in ZnMgO, and 19% against 30% in AlCrN.", "Other dopants weren't checked, nor the effects of vacancies or strain.", "VASP's r²SCAN+rVV10 differs by 1% on 7 energies (of 339 meV per formula unit on average).", "In undoped crystals, on 33 energies (of 350 meV per formula unit on average), the differences from the RPA are 3% for r²SCAN+rVV10, 5% for r²SCAN, 9% for PBEsol, 6% for LDA and 4% for HSE06.", "A doped cell's stress-free phases are searched twice, the second time harder. So a lower form may remain.", "Another quasi-random arrangement of the dopants changed 36 energies between phases by 5% on average, and 27 meV per formula unit at most."], "energy_over_the_wurtzite_phase_meV_per_formula_unit": {"layered hexagonal (held flat)": {"r²SCAN+rVV10": 233.7, "r²SCAN": 243.3, "PBEsol": 194.5, "LDA": 192.8, "HSE06": 230.6, "methods_agree_on_the_sign": "yes"}, "rock salt": {"r²SCAN+rVV10": 359.8, "r²SCAN": 401.5, "PBEsol": 258.3, "LDA": 248.0, "HSE06": 350.9, "methods_agree_on_the_sign": "yes"}, "zinc blende": {"r²SCAN+rVV10": 54.5, "r²SCAN": 54.8, "PBEsol": 50.5, "LDA": 51.2, "HSE06": 58.9, "methods_agree_on_the_sign": "yes"}}, "lowest_of_these": {"r²SCAN+rVV10": "wurtzite", "r²SCAN": "wurtzite", "PBEsol": "wurtzite", "LDA": "wurtzite", "HSE06": "wurtzite"}, "changes": {"from": "AlN, stress-free", "the layered hexagonal (held flat) phase's energy over the wurtzite phase's, in meV per formula unit": {"r²SCAN+rVV10": 16.3, "r²SCAN": 15.9, "PBEsol": 9.8, "LDA": 11.6, "HSE06": 14.7, "methods_agree_on_the_sign": "yes"}, "the rock salt phase's energy over the wurtzite phase's, in meV per formula unit": {"r²SCAN+rVV10": 58.9, "r²SCAN": 59.3, "PBEsol": 49.6, "LDA": 54.0, "HSE06": 60.5, "methods_agree_on_the_sign": "yes"}, "the zinc blende phase's energy over the wurtzite phase's, in meV per formula unit": {"r²SCAN+rVV10": 6.6, "r²SCAN": 6.5, "PBEsol": 6.0, "LDA": 6.1, "HSE06": 6.6, "methods_agree_on_the_sign": "yes"}, "the wurtzite phase's gap, in eV": {"r²SCAN+rVV10": -0.36, "r²SCAN": -0.35, "PBEsol": -0.31, "LDA": -0.35, "HSE06": -0.34, "methods_agree_on_the_sign": "yes"}, "the wurtzite phase's last filled and first empty levels, in eV": {"HSE06": [0.08, -0.26]}}, "phases": {"wurtzite": {"search": "PET-MAD relaxed 51 starts, of which 51 kept this phase, and r²SCAN+rVV10 refined 2.", "r²SCAN+rVV10": {"a_A": 3.134, "c_A": 5.01, "c_over_a": 1.599, "mean_u": 0.3822, "least_and_most_buckling_of_a_column_A": [0.4, 0.64], "volume_per_cation_site_A3": 21.31, "by_element": {"Al": {"coordination": 4.0, "bond_A": 1.895, "bader_charge_e": 2.5}, "Gd": {"coordination": 4.0, "bond_A": 2.206, "bader_charge_e": 1.86}, "N": {"coordination": 3.9, "bond_A": 1.898, "bader_charge_e": -2.47}}}, "r²SCAN": {"a_A": 3.138, "c_A": 5.017}, "PBEsol": {"a_A": 3.143, "c_A": 5.018}, "LDA": {"a_A": 3.118, "c_A": 4.978}, "gap_eV": {"r²SCAN+rVV10": 4.53, "r²SCAN": 4.55, "PBEsol": 3.8, "LDA": 4.07, "HSE06": 5.29}}, "layered hexagonal (held flat)": {"r²SCAN+rVV10": {"a_A": 3.32, "c_A": 4.204, "c_over_a": 1.266, "mean_u": 0.5, "least_and_most_buckling_of_a_column_A": [0.0, 0.0], "volume_per_cation_site_A3": 20.07, "by_element": {"Al": {"coordination": 4.6, "bond_A": 1.95, "bader_charge_e": 2.52}, "Gd": {"coordination": 4.9, "bond_A": 2.21, "bader_charge_e": 1.84}, "N": {"coordination": 4.5, "bond_A": 1.954, "bader_charge_e": -2.49}}}, "r²SCAN": {"a_A": 3.324, "c_A": 4.211}, "PBEsol": {"a_A": 3.332, "c_A": 4.205}, "LDA": {"a_A": 3.307, "c_A": 4.166}, "gap_eV": {"r²SCAN+rVV10": 3.65, "r²SCAN": 3.67, "PBEsol": 3.01, "LDA": 3.26, "HSE06": 4.37}, "last_filled_and_first_empty_levels'_shifts_from_the_wurtzite_phase_eV": {"HSE06": [1.17, 0.24]}}, "rock salt": {"search": "PET-MAD relaxed 51 starts, of which 51 kept this phase, and r²SCAN+rVV10 refined 2.", "r²SCAN+rVV10": {"a_A": 4.093, "volume_per_cation_site_A3": 17.14, "by_element": {"Al": {"coordination": 5.9, "bond_A": 2.033, "bader_charge_e": 2.54}, "Gd": {"coordination": 6.0, "bond_A": 2.229, "bader_charge_e": 1.87}, "N": {"coordination": 5.8, "bond_A": 2.038, "bader_charge_e": -2.51}}}, "r²SCAN": {"a_A": 4.098}, "PBEsol": {"a_A": 4.101}, "LDA": {"a_A": 4.067}, "gap_eV": {"r²SCAN+rVV10": 4.4, "r²SCAN": 4.43, "PBEsol": 3.77, "LDA": 3.76, "HSE06": 5.1}, "last_filled_and_first_empty_levels'_shifts_from_the_wurtzite_phase_eV": {"HSE06": [0.84, 0.65]}}, "zinc blende": {"search": "PET-MAD relaxed 51 starts, of which 51 kept this phase, and r²SCAN+rVV10 refined 2.", "r²SCAN+rVV10": {"a_A": 4.405, "volume_per_cation_site_A3": 21.37, "by_element": {"Al": {"coordination": 4.0, "bond_A": 1.896, "bader_charge_e": 2.49}, "Gd": {"coordination": 4.0, "bond_A": 2.199, "bader_charge_e": 1.84}, "N": {"coordination": 3.9, "bond_A": 1.899, "bader_charge_e": -2.46}}}, "r²SCAN": {"a_A": 4.41}, "PBEsol": {"a_A": 4.415}, "LDA": {"a_A": 4.38}, "gap_eV": {"r²SCAN+rVV10": 3.62, "r²SCAN": 3.66, "PBEsol": 2.97, "LDA": 3.01, "HSE06": 4.29}, "last_filled_and_first_empty_levels'_shifts_from_the_wurtzite_phase_eV": {"HSE06": [0.01, -0.99]}}}, "r²SCAN+rVV10_structure_of_the_wurtzite_phase": {"cell_A": [[9.403, 0.0, 0.0], [0.0, 10.857, 0.0], [0.0, 0.0, 10.02]], "fractional_positions": {"Al": "0.9993 0.0019 0.0002; 0.1645 0.2524 0.9998; 0.0026 0.1676 0.2502; 0.1653 0.4194 0.2500; 0.9964 0.9984 0.4997; 0.1648 0.2584 0.4996; 0.0009 0.1666 0.7488; 0.1665 0.4177 0.7498; 0.9994 0.4998 0.9997; 0.1662 0.7472 0.0009; 0.0031 0.6675 0.2497; 0.1605 0.9133 0.2438; 0.9966 0.4995 0.4999; 0.1613 0.7451 0.4990; 0.0013 0.6654 0.7507; 0.1647 0.9151 0.7577; 0.3323 0.0012 0.0015; 0.5009 0.2503 0.0003; 0.3304 0.1745 0.2448; 0.4994 0.4108 0.2492; 0.5016 0.2569 0.4991; 0.3324 0.1691 0.7574; 0.4979 0.4155 0.7508; 0.3330 0.4997 0.9999; 0.4945 0.7509 0.9939; 0.3285 0.6679 0.2496; 0.5003 0.9181 0.2423; 0.3338 0.5011 0.4987; 0.5038 0.7458 0.5090; 0.3313 0.6659 0.7495; 0.5013 0.9180 0.7584; 0.6688 0.0015 0.0000; 0.8343 0.2485 0.9999; 0.6667 0.1655 0.2491; 0.8346 0.4093 0.2488; 0.6714 0.9971 0.4982; 0.8334 0.2476 0.4996; 0.6662 0.1665 0.7488; 0.8354 0.4138 0.7513; 0.6672 0.4936 0.9946; 0.8390 0.7535 0.9946; 0.8392 0.9220 0.2494; 0.6698 0.4961 0.5098; 0.8362 0.7510 0.5088; 0.6679 0.6658 0.7508; 0.8339 0.9189 0.7503", "Gd": "0.3342 0.0012 0.4934; 0.6664 0.6670 0.2488", "N": "0.0017 0.0054 0.1885; 0.1633 0.2549 0.1886; 0.0023 0.1663 0.4417; 0.1638 0.4228 0.4402; 0.0018 0.9999 0.6906; 0.1673 0.2510 0.6908; 0.0008 0.1670 0.9387; 0.1663 0.4179 0.9401; 0.9972 0.5005 0.1907; 0.1659 0.7468 0.1891; 0.9952 0.6634 0.4410; 0.1427 0.9031 0.4302; 0.9992 0.4994 0.6903; 0.1662 0.7504 0.6900; 0.0015 0.6648 0.9387; 0.1648 0.9148 0.9475; 0.3297 0.0042 0.1985; 0.5005 0.2468 0.1887; 0.3326 0.1953 0.4305; 0.5040 0.4219 0.4407; 0.3323 0.0006 0.7164; 0.4988 0.2493 0.6903; 0.3321 0.1693 0.9466; 0.4971 0.4154 0.9390; 0.3346 0.4999 0.1917; 0.4746 0.7603 0.1774; 0.3347 0.6683 0.4419; 0.5255 0.8999 0.4285; 0.3333 0.4999 0.6891; 0.4984 0.7517 0.6986; 0.3305 0.6646 0.9375; 0.5017 0.9192 0.9457; 0.6693 0.0002 0.1890; 0.8356 0.2448 0.1907; 0.6647 0.1653 0.4408; 0.8326 0.4134 0.4409; 0.6654 0.9996 0.6897; 0.8336 0.2482 0.6896; 0.6668 0.1674 0.9394; 0.8364 0.4138 0.9395; 0.6673 0.4746 0.1803; 0.8574 0.7640 0.1805; 0.6713 0.6622 0.4722; 0.8343 0.9155 0.4410; 0.6673 0.4961 0.6991; 0.8361 0.7517 0.6981; 0.6675 0.6661 0.9468; 0.8339 0.9201 0.9382"}}, "run_times": ["one phase's search with PET-MAD, and its r²SCAN+rVV10 relaxations in our DFT code, 3 runs (96 atoms): 112 to 151 s each on 4 vCPUs (AMD EPYC).", "one phase's search with PET-MAD, and its r²SCAN+rVV10 relaxations in our DFT code, 3 runs (96 atoms): 109 to 145 s each on 8 vCPUs (AMD EPYC).", "one route's r²SCAN+rVV10 relaxations and elastic bands in our DFT code, with starts and steps from PET-MAD (96 atoms): 698 s on 4 vCPUs (AMD EPYC).", "r²SCAN+rVV10 single points in our DFT code, with a search for lower electronic states and Bader charges (96 atoms): 262 s on 16 vCPUs (AMD EPYC).", "the phases, bands and saddle relaxed again in r²SCAN, in our DFT code, with steps from PET-MAD (96 atoms): 309 s on 8 vCPUs (AMD EPYC).", "r²SCAN single points in our DFT code, with a search for lower electronic states (96 atoms): 128 s on 16 vCPUs (AMD EPYC).", "the phases, bands and saddle relaxed again in PBEsol, in our DFT code, with steps from PET-MAD (96 atoms): 295 s on 8 vCPUs (AMD EPYC).", "PBEsol single points in our DFT code, with a search for lower electronic states (96 atoms): 80 s on 16 vCPUs (AMD EPYC).", "the phases, bands and saddle relaxed again in LDA, in our DFT code, with steps from PET-MAD (96 atoms): 317 s on 8 vCPUs (AMD EPYC).", "LDA single points in our DFT code, with a search for lower electronic states (96 atoms): 78 s on 16 vCPUs (AMD EPYC).", "HSE06 single points in our DFT code, with a search for lower electronic states (96 atoms): 30 s on one H200."]}